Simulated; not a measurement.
{"formula": "Y2GeO5", "space_group": "C2/c", "property": "Raman spectrum", "method": {"name": "harmonic modes at Γ, from force constants, Born charges and Raman tensors by perturbation theory in r²SCAN, with Placzek's formula for a powder's areas at 532 nm and 300 K, off resonance", "program": "The DFT code, with our own scripts for the modes, their symmetries and their areas", "known_error": "In our tests on 40 insulators, half of 110 measured Raman lines were met within 1.4%, and nine in ten within 7%; the line of largest area was the one that is measured strongest in 8 of 10 crystals (whose spectra we took from memory), and no efficiency was set against a measured one."}, "notes": ["Strongest means of largest area. Widths aren't calculated, and a narrow line may stand taller.", "Only a few kinds of bond are examined in naming a mode's motion, so it may also stretch others.", "The remaining notes are on the crystal's structure and ground state.", "The gap in r²SCAN is typically 20 to 30% too narrow, by our tests."], "values": {"lines_allowed_by_symmetry": 48, "strongest_line_cm-1": 818, "strongest_line_percent_of_area": 24, "strongest_line_efficiency_1e-9_per_cm_per_sr": 86, "total_efficiency_1e-9_per_cm_per_sr": 360, "lines": [{"frequency_cm-1": 81, "symmetry": "Bg", "area_percent_of_strongest": 6, "kinetic_energy_and_motion": "Y 57%, O 31%"}, {"frequency_cm-1": 84, "symmetry": "Ag", "area_percent_of_strongest": 45, "kinetic_energy_and_motion": "O 47%, Y 34%, Ge 19%"}, {"frequency_cm-1": 103, "symmetry": "Bg", "area_percent_of_strongest": "<1", "kinetic_energy_and_motion": "Y 49%, O 31%, Ge 20%"}, {"frequency_cm-1": 111, "symmetry": "Ag", "area_percent_of_strongest": 6, "kinetic_energy_and_motion": "Y 44%, Ge 28%, O 28%"}, {"frequency_cm-1": 117, "symmetry": "Ag", "area_percent_of_strongest": 11, "kinetic_energy_and_motion": "Y 65%, O 22%"}, {"frequency_cm-1": 130, "symmetry": "Bg", "area_percent_of_strongest": 2, "kinetic_energy_and_motion": "O 47%, Y 28%, Ge 25%"}, {"frequency_cm-1": 137, "symmetry": "Bg", "area_percent_of_strongest": "<1", "kinetic_energy_and_motion": "Y 58%, O 22%, Ge 21%"}, {"frequency_cm-1": 156, "symmetry": "Ag", "area_percent_of_strongest": 2, "kinetic_energy_and_motion": "Ge 41%, Y 39%, O 20%"}, {"frequency_cm-1": 157, "symmetry": "Bg", "area_percent_of_strongest": "<1", "kinetic_energy_and_motion": "Y 75%, O 18%"}, {"frequency_cm-1": 171, "symmetry": "Ag", "area_percent_of_strongest": 10, "kinetic_energy_and_motion": "Y 79%"}, {"frequency_cm-1": 175, "symmetry": "Bg", "area_percent_of_strongest": 1, "kinetic_energy_and_motion": "Y 53%, O 30%, Ge 17%"}, {"frequency_cm-1": 176, "symmetry": "Ag", "area_percent_of_strongest": 3, "kinetic_energy_and_motion": "Y 66%, O 32%"}, {"frequency_cm-1": 180, "symmetry": "Bg", "area_percent_of_strongest": 3, "kinetic_energy_and_motion": "O 55%, Y 35%"}, {"frequency_cm-1": 191, "symmetry": "Bg", "area_percent_of_strongest": 2, "kinetic_energy_and_motion": "O 53%, Y 35%"}, {"frequency_cm-1": 199, "symmetry": "Ag", "area_percent_of_strongest": 1, "kinetic_energy_and_motion": "O 51%, Y 41%"}, {"frequency_cm-1": 207, "symmetry": "Ag", "area_percent_of_strongest": 7, "kinetic_energy_and_motion": "O 74%"}, {"frequency_cm-1": 210, "symmetry": "Bg", "area_percent_of_strongest": 6, "kinetic_energy_and_motion": "Y 42%, O 32%, Ge 26%"}, {"frequency_cm-1": 228, "symmetry": "Ag", "area_percent_of_strongest": 5, "kinetic_energy_and_motion": "Y 61%, O 31%"}, {"frequency_cm-1": 246, "symmetry": "Bg", "area_percent_of_strongest": "<1", "kinetic_energy_and_motion": "Y 67%, O 23%"}, {"frequency_cm-1": 262, "symmetry": "Ag", "area_percent_of_strongest": 8, "kinetic_energy_and_motion": "Y 59%, O 26%"}, {"frequency_cm-1": 269, "symmetry": "Bg", "area_percent_of_strongest": 2, "kinetic_energy_and_motion": "O 42%, Y 34%, Ge 24%"}, {"frequency_cm-1": 279, "symmetry": "Ag", "area_percent_of_strongest": 5, "kinetic_energy_and_motion": "Y 43%, O 37%, Ge 21%"}, {"frequency_cm-1": 289, "symmetry": "Bg", "area_percent_of_strongest": 9, "kinetic_energy_and_motion": "O 44%, Y 32%, Ge 24%"}, {"frequency_cm-1": 299, "symmetry": "Ag", "area_percent_of_strongest": 4, "kinetic_energy_and_motion": "O 54%, Ge 26%, Y 20%"}, {"frequency_cm-1": 321, "symmetry": "Ag", "area_percent_of_strongest": 9, "kinetic_energy_and_motion": "O 78%"}, {"frequency_cm-1": 322, "symmetry": "Bg", "area_percent_of_strongest": "<1", "kinetic_energy_and_motion": "O 90%; bends GeO₄ groups"}, {"frequency_cm-1": 335, "symmetry": "Bg", "area_percent_of_strongest": 8, "kinetic_energy_and_motion": "O 94%; stretches Y–O"}, {"frequency_cm-1": 348, "symmetry": "Ag", "area_percent_of_strongest": 6, "kinetic_energy_and_motion": "O 94%; stretches Y–O"}, {"frequency_cm-1": 363, "symmetry": "Bg", "area_percent_of_strongest": 14, "kinetic_energy_and_motion": "O 91%; stretches Y–O"}, {"frequency_cm-1": 364, "symmetry": "Ag", "area_percent_of_strongest": 27, "kinetic_energy_and_motion": "O 94%; stretches Y–O"}, {"frequency_cm-1": 381, "symmetry": "Ag", "area_percent_of_strongest": 21, "kinetic_energy_and_motion": "O 95%; stretches Y–O"}, {"frequency_cm-1": 388, "symmetry": "Bg", "area_percent_of_strongest": 1, "kinetic_energy_and_motion": "O 90%; bends GeO₄ groups"}, {"frequency_cm-1": 403, "symmetry": "Bg", "area_percent_of_strongest": 2, "kinetic_energy_and_motion": "O 83%; bends GeO₄ groups"}, {"frequency_cm-1": 417, "symmetry": "Ag", "area_percent_of_strongest": 13, "kinetic_energy_and_motion": "O 83%; bends GeO₄ groups"}, {"frequency_cm-1": 449, "symmetry": "Bg", "area_percent_of_strongest": 8, "kinetic_energy_and_motion": "O 87%; bends GeO₄ groups"}, {"frequency_cm-1": 450, "symmetry": "Ag", "area_percent_of_strongest": 12, "kinetic_energy_and_motion": "O 86%; bends GeO₄ groups"}, {"frequency_cm-1": 455, "symmetry": "Ag", "area_percent_of_strongest": 7, "kinetic_energy_and_motion": "O 90%; bends GeO₄ groups"}, {"frequency_cm-1": 485, "symmetry": "Bg", "area_percent_of_strongest": "<1", "kinetic_energy_and_motion": "O 88%; bends GeO₄ groups"}, {"frequency_cm-1": 546, "symmetry": "Bg", "area_percent_of_strongest": 7, "kinetic_energy_and_motion": "O 95%; stretches Y–O"}, {"frequency_cm-1": 577, "symmetry": "Ag", "area_percent_of_strongest": 5, "kinetic_energy_and_motion": "O 97%; stretches Y–O"}, {"frequency_cm-1": 728, "symmetry": "Bg", "area_percent_of_strongest": 2, "kinetic_energy_and_motion": "O 88%; stretches Ge–O antisymmetrically"}, {"frequency_cm-1": 736, "symmetry": "Ag", "area_percent_of_strongest": 9, "kinetic_energy_and_motion": "O 87%; stretches Ge–O antisymmetrically"}, {"frequency_cm-1": 778, "symmetry": "Ag", "area_percent_of_strongest": 14, "kinetic_energy_and_motion": "O 85%, Ge 15%; stretches Ge–O antisymmetrically"}, {"frequency_cm-1": 790, "symmetry": "Ag", "area_percent_of_strongest": 6, "kinetic_energy_and_motion": "O 85%; stretches Ge–O antisymmetrically"}, {"frequency_cm-1": 799, "symmetry": "Bg", "area_percent_of_strongest": 5, "kinetic_energy_and_motion": "O 85%, Ge 15%; stretches Ge–O antisymmetrically"}, {"frequency_cm-1": 815, "symmetry": "Bg", "area_percent_of_strongest": "<1", "kinetic_energy_and_motion": "O 98%; stretches Ge–O"}, {"frequency_cm-1": 818, "symmetry": "Ag", "area_percent_of_strongest": 100, "kinetic_energy_and_motion": "O 99%; stretches Ge–O symmetrically"}, {"frequency_cm-1": 821, "symmetry": "Bg", "area_percent_of_strongest": 2, "kinetic_energy_and_motion": "O 85%, Ge 15%; stretches Ge–O antisymmetrically"}], "optical_modes_by_where_symmetry_allows_them": {"Raman": "24Ag + 24Bg", "infrared": "23Au + 22Bu"}, "mean_electronic_permittivity": 3.46}, "structure": {"cell": {"a": 14.874, "b": 6.837, "c": 10.466, "beta": 121.89}, "sites": [["Y", "8f", 0.0351, 0.2422, 0.4648], ["Y", "8f", 0.1376, 0.1281, 0.837], ["Ge", "8f", 0.1847, 0.4056, 0.3086], ["O", "8f", 0.0168, 0.0973, 0.8973], ["O", "8f", 0.0841, 0.4958, 0.1344], ["O", "8f", 0.1167, 0.2028, 0.3232], ["O", "8f", 0.1965, 0.1541, 0.6757], ["O", "8f", 0.2042, 0.4259, 0.9461]], "relaxed_in": "r²SCAN", "starting_structure": "a measured one from the Crystallography Open Database"}, "ground_state": {"method": "r²SCAN", "program": "dft", "energy_above_hull_meV_per_atom": 0, "magnetic_order": "none"}, "notes_on_the_results": {"notes": ["In the vibration at 818 cm⁻¹, with the largest move of an atom taken as 0.1 Å, the first-order changes of length include +0.06 to +0.11 Å for Ge–O (1.73 to 1.77 Å long, and changing most at 1.75) and −0.08 to 0.00 Å for Y–O (2.20 to 2.40 Å long, and changing most at 2.35).", "A separate calculation of its harmonic spectrum, by frozen waves, found no imaginary mode at its own wavevectors."]}, "run_times": {"this_property": ["r²SCAN DFPT Γ-point phonons, permittivity and Born charges with their ground state (32 atoms, 24 k-points, further k-points of its own for the field's response): 1.9 min on 16 vCPUs (AMD EPYC).", "r²SCAN DFPT Raman tensors and χ⁽²⁾ with their ground state (32 atoms, 18 k-points, further k-points of its own for the field's response): 2.2 min on 16 vCPUs (AMD EPYC).", "Together these used 66 vCPU-minutes."]}}